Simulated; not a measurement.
{"material": "amorphous Ge₄₇Te₅₃ oxide", "family": "optical oxide films and glasses", "design": {"base": "Te", "second": "Ge", "second_percent": 47, "third": null, "third_percent": 0, "fourth": null, "fourth_percent": 0}, "nominal_atomic_percent": {"Ge": 15.67, "O": 66.67, "Te": 17.67}, "method": "One cell of this glass, which learned potentials quenched from the melt and DFT then relaxed. One cell's values scatter about the glass's. Springs kept the hot anions from pairing. So fast a quench leaves more disorder than a real glass has, and the composition may really crystallise or unmix. VASP then calculated the cells in r²SCAN+rVV10 at one k-point, without spin. A cell counts as relaxed if no force is over 0.15 eV/Å. A learned potential proposes how the ions follow a strain or a field, and directions in which it slides are pinned. That can leave one cell's modulus a fifth too high. The moduli are Voigt's averages, an upper bound. Neighbours are counted within 1.32 times the cation's usual distance to its three nearest anions, and their means are over the cations. The mean bond length averages each kind of bond's median. The formation energy is from the elements' crystals and molecules, whose runs had their own cutoff and k-meshes, with no correction. The electrons' responses are plain r²SCAN's. The spectrum is of independent electrons on a finer mesh, with the empty bands raised by HSE06's shift. Tauc's line is fitted where α is 30,000 to 200,000 per cm, and no gap is given where it ends well below the cells' lowest transitions. The index is at 633 nm, from ε∞ in a finite field, with that spectrum's dispersion.", "check_against_measurements": {"summary": "Against measurements on dense films and bulk glasses of oxides and oxynitrides, this method's mean error, and its root-mean-square error in a change, were: density 1% low and 5% (45 cases); Young's modulus 18% low and 21% (29 cases); index 1% high and 3% (34 cases); dielectric constant κ 3% low and 37% (76 cases); Tauc gap 13% low and 23% (31 cases, and 1 with no value). Over amorphous materials of all sorts, they were 1% high and 2% for 50 bond lengths, and 1% high and 13% for 53 coordination numbers. No formation energy or thermal conductivity was compared.", "properties": {"density": {"bar": "met", "least_change_taken_as_resolved": "12%"}, "Young's modulus": {"bar": "missed, with an error in a change of 21% (23% among films), against a bar of 11% and 64% for predicting no change", "least_change_taken_as_resolved": "26%"}, "refractive index": {"bar": "missed, with an error in a change of 4.1% among films, against a bar of 3.5% and 19% for predicting no change", "least_change_taken_as_resolved": "7%"}, "dielectric constant κ": {"bar": "missed, with an error in a change of 37% (45% among films), against a bar of 15% and 90% for predicting no change", "least_change_taken_as_resolved": "57%"}, "Tauc gap": {"bar": "missed, with an error in a change of 23%, against a bar of 9% and 39% for predicting no change", "least_change_taken_as_resolved": "26%"}, "mean bond length": {"bar": "missed, with an error in a change of 2.7% among films, against a bar of 2% and 22% for predicting no change", "least_change_taken_as_resolved": "4%"}, "mean coordination number": {"bar": "missed, with an error in a change of 13% (15% among films), against a bar of 10% and 69% for predicting no change", "least_change_taken_as_resolved": "17%"}}}, "atoms_in_the_cell": {"Ge": 16, "O": 68, "Te": 18}, "density_g_per_cm3": 4.842, "youngs_modulus_gpa": 49.257, "mean_coordination": 4.147, "mean_bond_length_angstrom": 1.866, "formation_energy_ev_per_atom": -1.388, "static_dielectric_constant": 12.348, "refractive_index": 1.937, "tauc_gap_ev": 4.074, "bulk_modulus_gpa": 32.685, "shear_modulus_gpa": 19.721, "electronic_dielectric_constant": 3.596, "hse06_gap_between_levels_at_gamma_ev": 4.147, "failures": [], "structure_from_the_learned_potential": {"cubic_cell_side_angstrom": 11.509, "positions_angstrom": {"Ge": [[9.338, 8.241, 7.161], [6.927, 10.307, 7.072], [3.698, 4.507, 0.817], [6.468, 6.788, 2.625], [7.996, 1.269, 5.356], [7.445, 5.656, 8.168], [5.988, 2.469, 9.806], [7.508, 6.741, 11.046], [0.935, 6.398, 0.779], [9.094, 7.705, 4.127], [9.993, 4.585, 11.33], [8.266, 2.079, 0.751], [0.858, 7.691, 5.707], [3.292, 6.755, 10.253], [4.659, 4.767, 8.268], [6.928, 10.962, 1.96]], "O": [[3.257, 10.484, 6.077], [6.586, 7.183, 0.932], [4.565, 2.994, 5.106], [8.058, 10.908, 3.3], [3.607, 6.088, 8.682], [4.761, 1.322, 10.268], [2.711, 1.568, 6.069], [7.678, 9.951, 0.727], [10.971, 7.281, 6.737], [10.955, 5.483, 0.954], [6.061, 9.085, 10.288], [11.196, 1.2, 9.672], [4.193, 4.662, 2.602], [3.218, 9.291, 3.789], [11.196, 3.612, 4.729], [6.544, 2.225, 8.167], [8.334, 2.725, 6.305], [4.113, 0.493, 4.044], [9.118, 8.797, 5.492], [2.1, 5.203, 1.46], [5.427, 3.6, 0.856], [5.521, 10.093, 2.561], [1.588, 6.464, 10.619], [4.234, 5.964, 11.505], [6.68, 6.42, 9.554], [9.368, 1.45, 4.267], [9.72, 6.111, 4.386], [4.605, 8.673, 7.892], [3.529, 8.463, 10.397], [8.345, 4.216, 8.669], [2.232, 0.762, 10.735], [7.533, 2.182, 10.634], [4.377, 10.771, 0.201], [5.855, 9.962, 5.752], [9.345, 0.701, 1.27], [7.795, 9.0, 7.845], [0.405, 8.878, 4.49], [0.046, 1.361, 2.866], [5.275, 4.055, 9.759], [6.044, 10.98, 8.427], [0.853, 6.005, 5.073], [2.625, 11.007, 2.114], [10.548, 2.898, 7.652], [3.651, 3.549, 7.546], [6.014, 5.267, 7.246], [6.691, 1.071, 1.36], [6.798, 5.162, 3.118], [4.835, 7.262, 3.092], [1.022, 10.091, 9.914], [10.839, 4.738, 9.784], [6.45, 1.35, 4.619], [2.164, 2.997, 3.553], [7.961, 3.242, 2.03], [10.309, 9.306, 8.221], [0.174, 8.147, 0.502], [7.437, 7.804, 3.617], [1.075, 7.172, 2.493], [9.825, 2.914, 0.218], [8.691, 6.567, 7.379], [8.582, 8.08, 10.546], [8.425, 5.327, 11.412], [0.828, 4.771, 7.409], [2.938, 3.155, 11.491], [3.883, 5.474, 5.229], [9.876, 8.383, 2.663], [10.142, 10.077, 10.799], [8.144, 11.506, 6.558], [2.277, 8.078, 6.573]], "Te": [[0.426, 3.519, 8.76], [0.353, 0.134, 10.977], [4.159, 8.762, 6.024], [4.535, 9.916, 9.411], [8.576, 2.381, 8.175], [0.196, 8.831, 2.436], [3.902, 9.597, 1.669], [7.881, 9.873, 10.344], [4.743, 1.167, 5.755], [0.417, 3.247, 2.987], [2.474, 11.015, 4.242], [2.795, 3.514, 5.759], [9.895, 0.134, 3.003], [10.765, 5.201, 5.882], [11.163, 8.722, 9.9], [3.668, 1.312, 0.337], [6.133, 3.421, 2.64], [3.339, 6.103, 3.571]]}}, "structure_relaxed_by_dft": {"cubic_cell_side_angstrom": 11.596, "positions_angstrom": {"Ge": [[9.386, 8.322, 7.198], [6.946, 10.349, 7.041], [3.863, 4.507, 0.755], [6.358, 6.821, 2.651], [8.01, 1.316, 5.456], [7.563, 5.71, 8.336], [6.078, 2.434, 9.91], [7.553, 6.894, 11.219], [1.024, 6.455, 0.718], [8.997, 7.628, 4.191], [10.07, 4.745, 11.458], [8.409, 2.123, 0.74], [0.803, 7.753, 5.588], [3.425, 6.787, 10.308], [4.789, 4.777, 8.347], [7.043, 11.049, 1.962]], "O": [[3.31, 10.483, 6.131], [6.583, 7.364, 0.988], [4.526, 2.961, 5.099], [8.257, 10.906, 3.231], [3.69, 6.073, 8.737], [4.848, 1.283, 10.394], [2.752, 1.545, 6.091], [7.781, 10.132, 0.644], [11.031, 7.431, 6.711], [11.291, 5.316, 0.975], [6.138, 9.222, 10.316], [11.347, 1.179, 9.751], [4.245, 4.525, 2.575], [3.396, 9.334, 3.887], [11.147, 3.631, 5.017], [6.673, 2.164, 8.278], [8.444, 2.731, 6.441], [4.098, 0.45, 4.079], [9.118, 8.798, 5.493], [2.318, 5.369, 1.386], [5.58, 3.6, 0.811], [5.622, 10.183, 2.554], [1.696, 6.571, 10.66], [4.416, 5.953, 11.499], [6.769, 6.42, 9.738], [9.301, 1.533, 4.259], [9.521, 6.014, 4.604], [4.579, 8.72, 7.916], [3.669, 8.497, 10.444], [8.363, 4.213, 8.865], [2.272, 0.758, 10.831], [7.624, 2.091, 10.723], [4.369, 10.858, 0.258], [5.887, 9.961, 5.719], [9.588, 0.851, 1.343], [7.822, 9.052, 7.837], [0.406, 8.934, 4.328], [0.088, 1.548, 3.13], [5.374, 4.027, 9.832], [6.025, 11.017, 8.384], [0.639, 6.047, 5.008], [2.616, 10.948, 2.201], [10.621, 3.091, 7.882], [3.82, 3.539, 7.59], [6.153, 5.338, 7.358], [6.871, 1.11, 1.439], [6.843, 5.195, 3.029], [4.676, 7.114, 3.074], [1.022, 10.133, 9.981], [10.806, 5.074, 9.866], [6.483, 1.378, 4.666], [1.983, 3.595, 3.632], [8.086, 3.326, 1.984], [10.323, 9.405, 8.281], [11.502, 8.013, 0.427], [7.33, 7.799, 3.708], [1.258, 7.41, 2.314], [9.868, 3.037, 0.063], [8.838, 6.637, 7.602], [8.6, 8.218, 10.604], [8.609, 5.632, 0.163], [0.824, 4.989, 7.565], [3.043, 3.166, 11.552], [3.779, 5.321, 5.225], [9.902, 8.027, 2.694], [10.232, 10.164, 10.837], [8.18, 11.555, 6.559], [2.282, 8.061, 6.388]], "Te": [[0.372, 3.831, 8.948], [0.392, 0.106, 11.041], [4.21, 8.769, 5.995], [4.583, 9.955, 9.401], [8.683, 2.409, 8.313], [11.58, 8.807, 2.308], [3.985, 9.657, 1.699], [7.94, 9.999, 10.362], [4.722, 1.164, 5.765], [0.168, 3.448, 3.225], [2.51, 10.98, 4.307], [2.834, 3.546, 5.899], [10.007, 0.238, 3.089], [10.744, 5.3, 6.041], [11.213, 8.805, 9.921], [3.705, 1.302, 0.329], [6.26, 3.429, 2.598], [3.186, 5.851, 3.507]]}}, "run_times": ["melt and quench on the learned potential PET-MAD-S 1.6 (with VASP's single points, to correct its pressure), 6 runs (102 atoms): 8,258 to 15,627 s each on 4 vCPUs (AMD EPYC).", "r²SCAN+rVV10 relaxation in VASP, 6 runs (102 atoms): 640 to 2,807 s each on 16 vCPUs (AMD EPYC, Intel Xeon).", "r²SCAN response to a field in VASP, 4 runs (102 atoms): 1,119 to 2,877 s each on 16 vCPUs (AMD EPYC, Intel Xeon).", "r²SCAN+rVV10 force constants in VASP, 4 runs (102 atoms): 1,050 to 1,765 s each on 16 vCPUs (AMD EPYC).", "r²SCAN+rVV10 elastic constants in VASP, 6 runs (102 atoms): 1,983 to 2,851 s each on 16 vCPUs (AMD EPYC).", "HSE06 levels in VASP, 4 runs (102 atoms): 351 to 477 s each on 16 vCPUs (AMD EPYC).", "r²SCAN optical spectrum in VASP, 4 runs (102 atoms): 703 to 1,427 s each on 16 vCPUs (AMD EPYC, Intel Xeon)."]}